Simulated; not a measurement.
{"material": "amorphous C₅₆H₂₁Si₁₈N₅ at 2.207 g/cm³", "family": "covalent amorphous films", "design": {"base": "C", "second": "N", "second_percent": 5, "third": "Si", "third_percent": 18, "fourth": "H", "fourth_percent": 21, "packing": 82}, "nominal_atomic_percent": {"C": 56.0, "H": 21.0, "N": 5.0, "Si": 18.0}, "method": "Learned potentials (NEPs) cooled 6 melts of about 116 atoms (starting temperature 4000 K) at 8.7 to 35 K/ps, at the design's density. Of several coolings of each, the amorphous one of lowest energy was annealed by the learned potential PET-MAD. The amorphous ones were 6 from NEP89. r²SCAN+rVV10 then relaxed each glass's atoms at 0 K. Springs hindered gas molecules from forming while it was hot, and where there is Si they also hinder any O from bonding to C or H. The density is an input. So fast a quench leaves far more dangling bonds than a real film has, and the composition may really crystallise or unmix. VASP then calculated the cells in r²SCAN+rVV10 at one k-point, without spin. A cell counts as relaxed if no force is over 0.15 eV/Å. A learned potential proposes how the ions follow a strain or a field, and directions in which it slides are pinned. That can leave one cell's modulus a fifth too high. The moduli are Voigt's averages, an upper bound. Neighbours are counted within 0.4 Å of the sum of their covalent radii but not across four-membered rings, and their means are over the atoms other than hydrogen. The mean bond length averages each kind of bond's median, and leaves out bonds to hydrogen. The formation energy is from the elements' crystals and molecules, whose runs had their own cutoff and k-meshes, with no correction. The electrons' responses are plain r²SCAN's. The spectrum is of independent electrons on a finer mesh, with the empty bands raised by HSE06's shift. The index is at 633 nm, from ε∞ in a finite field, with that spectrum's dispersion. A defect's absorption can pull a cell's index below √ε∞.", "check_against_measurements": {"summary": "Against measurements on deposited films, at their measured densities, this method's mean error, and its root-mean-square error in a change, were: Young's modulus 15% high and 31% (9 cases, and 4 with no value); index 31% high and 76% (10 cases, and 7 with no value); dielectric constant κ 4% low and 23% (13 cases, and 1 with no value). Over amorphous materials of all sorts, they were 1% high and 2% for 50 bond lengths, and 1% high and 13% for 53 coordination numbers. The index did no better than predicting no change. No formation energy or thermal conductivity was compared.", "properties": {"Young's modulus": {"bar": "missed, with an error in a change of 31%, against a bar of 22% and 143% for predicting no change", "least_change_taken_as_resolved": "37%"}, "dielectric constant κ": {"bar": "missed, with an error in a change of 23%, against a bar of 15% and 40% for predicting no change", "least_change_taken_as_resolved": "27%"}, "mean bond length": {"bar": "missed, with an error in a change of 2.7% among films, against a bar of 2% and 22% for predicting no change", "least_change_taken_as_resolved": "4%"}, "mean coordination number": {"bar": "missed, with an error in a change of 13% (15% among films), against a bar of 10% and 69% for predicting no change", "least_change_taken_as_resolved": "17%"}}, "failed": {"refractive index": "an error in a change of 76%, against a bar of 3.5% and 18% for predicting no change"}}, "caution": "Some of these results are doubtful; see the notes after them.", "density_g_per_cm3": {"mean": 2.207, "standard_error": 0.0, "cells": 6}, "youngs_modulus_gpa": {"mean": 169.247, "standard_error": 3.428, "cells": 6}, "mean_coordination": {"mean": 3.46, "standard_error": 0.016, "cells": 6}, "mean_bond_length_angstrom": {"mean": 1.678, "standard_error": 0.005, "cells": 6}, "formation_energy_ev_per_atom": {"mean": 0.164, "standard_error": 0.011, "cells": 6}, "pressure_gpa": {"mean": 0.098, "standard_error": 0.558, "cells": 6}, "reuss_lower_bound_on_youngs_modulus_gpa": 148.346, "neighbours": {"C": {"C": {"number": 2.18, "median_distance_angstrom": 1.439}, "H": {"number": 0.322, "median_distance_angstrom": 1.094}, "Si": {"number": 0.809, "median_distance_angstrom": 1.895}}, "H": {"C": {"number": 0.862, "median_distance_angstrom": 1.094}, "N": {"number": 0.028, "median_distance_angstrom": 1.013}, "Si": {"number": 0.117, "median_distance_angstrom": 1.482}}, "N": {"C": {"number": 0.086, "median_distance_angstrom": 1.478}, "H": {"number": 0.114, "median_distance_angstrom": 1.013}, "Si": {"number": 2.8, "median_distance_angstrom": 1.751}}, "Si": {"C": {"number": 2.512, "median_distance_angstrom": 1.895}, "H": {"number": 0.136, "median_distance_angstrom": 1.482}, "N": {"number": 0.784, "median_distance_angstrom": 1.751}, "Si": {"number": 0.592, "median_distance_angstrom": 2.392}}}, "notes_on_the_results": {"remarks": ["Cell 2 gave no response to a field. Its ε∞ was very uneven or far too large, as a level in the gap can make it, and is left out.", "Cell 3 gave no response to a field. The electrons didn't reach self-consistency.", "Cell 4 gave no response to a field. The electrons didn't reach self-consistency.", "Cell 1's response to a field is kept, but is doubtful. Its gap in r²SCAN is under 0.25 eV on the spectrum's finer mesh, and defect levels often inflate such a cell's ε∞, which here is 7.4.", "HSE06's highest filled and lowest empty levels at Γ, which may be a defect's, lie 0.66, 0.85, 0.81, 0.40 eV apart in the cells. It puts the six levels on each side of the gap 0.54 eV further apart, on average, than r²SCAN does."]}, "run_times": ["melt and quenches on learned NEPs in LAMMPS, and an anneal on PET-MAD-S 1.6, 6 runs (114 to 116 atoms): 2,973 to 5,515 s each on 4 vCPUs (AMD EPYC, Intel Xeon).", "r²SCAN+rVV10 relaxation in VASP, 6 runs (114 to 116 atoms): 362 to 1,142 s each on 16 vCPUs (AMD EPYC, Intel Xeon).", "r²SCAN response to a field in VASP, 2 runs (116 atoms): 1,622 to 1,940 s each on 16 vCPUs (AMD EPYC, Intel Xeon).", "r²SCAN+rVV10 force constants in VASP, 2 runs (116 atoms): 712 to 819 s each on 16 vCPUs (AMD EPYC, Intel Xeon).", "r²SCAN+rVV10 elastic constants in VASP, 6 runs (114 to 116 atoms): 578 to 1,196 s each on 16 vCPUs (AMD EPYC, Intel Xeon).", "HSE06 levels in VASP, 4 runs (116 atoms): 74 to 97 s each on 16 vCPUs (AMD EPYC, Intel Xeon).", "r²SCAN optical spectrum in VASP, 4 runs (116 atoms): 315 to 481 s each on 16 vCPUs (AMD EPYC, Intel Xeon).", "r²SCAN response to a field in VASP, with no result, 2 runs: 4,586 to 7,652 s each on 16 vCPUs (AMD EPYC)."]}